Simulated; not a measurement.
{"material": "amorphous Ti₀.₉Ta₀.₁O₂.₀₅ on GaN", "family": "amorphous insulators on GaN and silicon carbide", "design": {"channel": "GaN", "host": "Ti", "guest": "Ta", "share": 0.1, "nitrogen": 0}, "what": "band alignment of amorphous Ti₀.₉Ta₀.₁O₂.₀₅ on GaN(0001)", "method": "The line-up is the mean of 10 stacks in r²SCAN, and the insulator's edges are the median of 6 vibrating cells in dielectric-dependent PBE0. All were quenched with the learned potential PET-MAD. The channel's edges are HSE06's, with spin–orbit coupling. The code is our DFT code, but for the channel's lattice and spin–orbit shift and the permittivity, which are VASP's. The interfaces are abrupt, with no interlayer. A stack has a gap if r²SCAN gives it over 0.3 eV at its one k-point. The others are averaged in, and the barriers are unsound if they are the majority. VASP is version 6.6.1, in our patched build r9 for the channel, and our patched build r10 for the permittivity. Stacks and cells of the glass are tested by their structures, with limits of our own, and those that fail are left out of the means. A stack fails if no chain of bonds leads through its insulator, if it holds a molecule of N₂, or if it partly crystallised. A cell of the glass fails for either of the last two reasons, and also counts as partly crystallised if neighbouring cations' bond-order vectors q₆ overlap by over 0.5 on average. One with a bond between two anions is also run in r²SCAN on 2×2×2 k-points, and fails unless it has a gap of at least 0.5 eV there. Any that fail several tests are counted under only one. The method's own check against measurements was made without these tests. In 4 of the 6 cells of the glass that count, the conduction edge passes over a different number of empty levels in the snapshot than at rest, so its shift with the vibrations is partly a change of level. PET-MAD gives forces in two ways, as the gradient of its energy and by a quicker direct prediction, which needn't agree with it. The glass alone was quenched with the gradient. The stacks, and the glasses in the method's own check against measurements, were quenched with the direct forces. On average, the middles of the stacks' films are 91% as dense as the glass. The optical permittivity is from r²SCAN in VASP.", "check_against_measurements": {"summary": "Barriers for holes were compared with 18 photoemission values from three groups, mostly of simple oxides on GaN. A change of insulator within one group's values was 0.63 eV off, against 1.03 eV for predicting no change, but among the metal oxides alone it was hardly better than predicting no change. Barriers for electrons failed the same check (1.6 eV off, no better than no change), and oxynitrides, the interface's own dipole and the other properties are unchecked.", "properties": {"barrier for holes": {"bar": "missed, with an error in a change of 0.63 eV, where 0.5 was allowed and predicting no change gives 1.03", "least_change_taken_as_resolved": "0.65 eV"}}, "failed": {"barrier for electrons": "an error in a change of 1.63 eV, against a bar of 0.50 and 1.60 for predicting no change"}}, "known_limit": "Against 12 measured cases on GaN and SiC, ten of this method's conduction edges were within about 0.8 eV, as often high as low. MgO's was about 3 eV too low, and that of an oxide of Al and Ti 1.5 eV too high. So a change in the barrier for electrons between insulators was no better than predicting none.", "caveats": ["By our own rule, a cell is partly crystallised if its cations' strongest Bragg peak is over half a perfect crystal's. Glassy ones have 0.15 to 0.4 of it, and some lie between.", "The hybrid's gaps of these glasses can miss those of real films by about 2 eV either way. Silica's is 9.9 eV against a measured 8.9 (Afanas'ev and Stesmans, 2000), and MgO's barriers on GaN are 2.3 eV for holes and 0.1 for electrons, against a measured 1.2 and 2.8 (Supardan and colleagues, 2019)."], "against_photoemission": "This very pair wasn't compared. In the check's TiO₂ on GaN, the insulator's conduction edge over the channel's valence edge is 0.53 eV above one group's measured value, and the barrier for holes is 0.34 eV above one group's measured value. This design may miss by another amount.", "percent_of_stacks_with_a_gap": 100.0, "channel_gap_ev": 3.154, "values": {"electron_barrier_ev": 0.624, "hole_barrier_ev": 1.039, "insulator_gap_ev": 4.817, "density_g_cm3": 3.659, "optical_permittivity": 4.403}, "standard_errors_of_sampling": {"electron_barrier_ev": 0.104, "hole_barrier_ev": 0.109, "insulator_gap_ev": 0.173, "density_g_cm3": 0.087, "optical_permittivity": 0.13}, "tests_of_the_structures": {"stacks": {"calculated": 10, "passed": 10}, "cells_of_the_glass": {"calculated": 6, "passed": 6}}, "definitions": "The barrier for holes is the channel's valence edge less the insulator's, and that for electrons is the insulator's conduction edge less the channel's. By our own rule, the glass's valence edge passes over one filled level for every 20 anions, which in oxides usually puts it 0.2 to 0.7 eV under the highest, and with nitrogen can put it further. Its conduction edge passes over up to as many empty levels that are spread over fewer than ten atoms.", "run_times": ["r²SCAN and HSE06 on the channel's crystal in our DFT code (4 atoms): 11 s on 16 vCPUs (Intel Xeon).", "melt and quench of the insulator on the channel with PET-MAD, 10 runs (287 atoms): 1,378 to 2,282 s each on 16 vCPUs (AMD EPYC).", "r²SCAN relaxation of the stack in our DFT code, 10 runs (377 atoms): 368 to 902 s each on 16 vCPUs (AMD EPYC, Intel Xeon).", "melt, quench and vibrations of the glass with PET-MAD, on its energy's gradient, 6 runs (107 atoms): 3,656 to 4,447 s each on 4 vCPUs (AMD EPYC).", "r²SCAN relaxation of the glass in our DFT code, 6 runs (107 atoms): 217 to 1,549 s each on 16 vCPUs (AMD EPYC, Intel Xeon).", "levels of the glass in our DFT code, once with HSE06 and twice with dielectric-dependent PBE0, 6 runs (107 atoms): 373 to 1,463 s each on 16 vCPUs (AMD EPYC, Intel Xeon)."]}